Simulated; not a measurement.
{"material": "amorphous B₅₄C₃₃N₁₃ at 2.160 g/cm³", "family": "covalent amorphous films", "design": {"base": "B", "second": "N", "second_percent": 13, "third": "C", "third_percent": 33, "fourth": null, "fourth_percent": 0, "packing": 71}, "nominal_atomic_percent": {"B": 54.0, "C": 33.0, "N": 13.0}, "method": "One cell of this glass, which learned potentials quenched from the melt and DFT then relaxed. One cell's values scatter about the glass's. Springs hindered gas molecules from forming while it was hot, and where there is Si they also hinder any O from bonding to C or H. The density is an input. So fast a quench leaves far more dangling bonds than a real film has, and the composition may really crystallise or unmix. VASP then calculated the cells in r²SCAN+rVV10 at one k-point, without spin. A cell counts as relaxed if no force is over 0.15 eV/Å. A learned potential proposes how the ions follow a strain or a field, and directions in which it slides are pinned. That can leave one cell's modulus a fifth too high. The moduli are Voigt's averages, an upper bound. Neighbours are counted within 0.4 Å of the sum of their covalent radii but not across four-membered rings, and their means are over the atoms other than hydrogen. The mean bond length averages each kind of bond's median, and leaves out bonds to hydrogen. The formation energy is from the elements' crystals and molecules, whose runs had their own cutoff and k-meshes, with no correction. The electrons' responses are plain r²SCAN's. The spectrum is of independent electrons on a finer mesh, with the empty bands raised by HSE06's shift. The index is at 633 nm, from ε∞ in a finite field, with that spectrum's dispersion. A defect's absorption can pull a cell's index below √ε∞.", "check_against_measurements": {"summary": "Against measurements on deposited films, at their measured densities, this method's mean error, and its root-mean-square error in a change, were: Young's modulus 15% high and 31% (9 cases, and 4 with no value); index 31% high and 76% (10 cases, and 7 with no value); dielectric constant κ 4% low and 23% (13 cases, and 1 with no value). Over amorphous materials of all sorts, they were 1% high and 2% for 50 bond lengths, and 1% high and 13% for 53 coordination numbers. The index did no better than predicting no change. No formation energy or thermal conductivity was compared.", "properties": {"Young's modulus": {"bar": "missed, with an error in a change of 31%, against a bar of 22% and 143% for predicting no change", "least_change_taken_as_resolved": "37%"}, "dielectric constant κ": {"bar": "missed, with an error in a change of 23%, against a bar of 15% and 40% for predicting no change", "least_change_taken_as_resolved": "27%"}, "mean bond length": {"bar": "missed, with an error in a change of 2.7% among films, against a bar of 2% and 22% for predicting no change", "least_change_taken_as_resolved": "4%"}, "mean coordination number": {"bar": "missed, with an error in a change of 13% (15% among films), against a bar of 10% and 69% for predicting no change", "least_change_taken_as_resolved": "17%"}}, "failed": {"refractive index": "an error in a change of 76%, against a bar of 3.5% and 18% for predicting no change"}}, "atoms_in_the_cell": {"B": 53, "C": 32, "N": 13}, "density_g_per_cm3": 2.16, "youngs_modulus_gpa": 206.416, "mean_coordination": 3.51, "mean_bond_length_angstrom": 1.576, "formation_energy_ev_per_atom": 0.039, "pressure_gpa": -2.164, "bulk_modulus_gpa": 148.272, "shear_modulus_gpa": 81.396, "hse06_gap_between_levels_at_gamma_ev": 0.888, "failures": ["It gave no response to a field. Its ε∞ was very uneven or far too large, as a level in the gap can make it, and is left out."], "structure_from_the_learned_potential": {"cubic_cell_side_angstrom": 9.568, "positions_angstrom": {"B": [[2.593, 8.299, 0.719], [4.934, 5.483, 7.446], [5.49, 2.415, 3.292], [8.109, 4.676, 1.438], [0.487, 0.515, 7.221], [7.642, 0.894, 7.077], [6.257, 1.782, 5.324], [3.177, 5.115, 4.214], [3.945, 0.407, 6.413], [6.479, 3.247, 7.129], [6.835, 8.778, 5.41], [6.337, 0.881, 8.848], [9.393, 0.959, 0.576], [0.768, 2.164, 6.65], [7.631, 2.557, 2.477], [0.794, 5.194, 3.889], [3.797, 1.996, 9.251], [1.702, 5.407, 2.249], [0.588, 3.877, 9.384], [4.73, 9.37, 7.972], [0.122, 8.044, 9.059], [3.885, 3.023, 5.7], [8.863, 4.285, 5.695], [1.798, 0.051, 8.41], [0.596, 3.852, 2.651], [3.347, 0.778, 8.033], [3.968, 6.986, 2.318], [2.197, 3.361, 1.49], [1.026, 1.744, 8.344], [7.468, 6.355, 5.776], [1.782, 4.149, 6.223], [8.475, 8.079, 7.163], [9.25, 5.796, 7.536], [2.171, 6.607, 5.398], [4.755, 9.451, 1.185], [8.065, 2.73, 9.037], [4.305, 6.952, 7.262], [2.096, 0.129, 6.61], [6.384, 7.009, 1.476], [9.508, 9.293, 3.084], [6.087, 4.381, 4.81], [4.83, 4.894, 2.353], [1.892, 8.801, 4.66], [6.882, 8.723, 1.301], [6.348, 7.769, 9.172], [6.152, 3.111, 0.986], [8.973, 4.322, 4.013], [5.937, 6.862, 3.94], [2.604, 2.375, 7.775], [6.611, 4.96, 9.018], [5.613, 9.531, 3.574], [1.068, 1.403, 2.921], [0.389, 6.9, 3.656]], "C": [[3.248, 7.372, 6.224], [3.06, 8.742, 5.795], [8.074, 7.534, 1.843], [9.001, 7.831, 2.903], [8.439, 3.781, 2.704], [7.893, 6.277, 1.147], [0.325, 3.636, 6.694], [5.86, 4.495, 7.778], [5.158, 3.88, 3.577], [7.124, 2.032, 7.963], [5.136, 7.943, 8.128], [6.406, 1.847, 2.089], [8.679, 9.334, 9.2], [5.105, 1.305, 4.242], [4.753, 0.767, 9.307], [5.411, 6.415, 2.52], [6.037, 0.28, 2.101], [4.708, 3.76, 1.153], [7.196, 9.221, 9.413], [3.736, 8.332, 1.56], [0.999, 0.468, 4.227], [1.094, 4.571, 1.157], [0.002, 2.352, 9.393], [3.569, 3.079, 0.758], [3.121, 5.731, 2.779], [0.402, 4.469, 7.935], [7.357, 3.869, 0.302], [6.932, 6.386, 0.033], [1.556, 8.386, 9.338], [4.424, 1.572, 5.501], [4.196, 4.082, 4.641], [1.058, 0.985, 5.721]], "N": [[9.202, 7.168, 7.98], [6.0, 8.318, 4.318], [7.597, 7.767, 6.103], [7.034, 0.621, 5.815], [1.882, 5.152, 5.07], [6.632, 3.224, 5.659], [2.896, 3.357, 6.719], [1.592, 2.703, 2.606], [8.443, 5.499, 6.352], [8.705, 9.516, 7.596], [0.146, 0.711, 2.006], [1.358, 7.466, 4.593], [6.48, 5.836, 4.861]]}}, "structure_relaxed_by_dft": {"cubic_cell_side_angstrom": 9.568, "positions_angstrom": {"B": [[2.596, 8.373, 0.67], [4.909, 5.491, 7.495], [5.657, 2.46, 3.328], [7.98, 4.704, 1.497], [0.447, 0.541, 7.153], [7.685, 0.918, 7.104], [6.382, 1.855, 5.311], [3.284, 5.209, 4.278], [3.87, 0.444, 6.317], [6.474, 3.224, 7.208], [6.899, 8.825, 5.428], [6.374, 0.895, 8.967], [9.398, 0.953, 0.556], [0.614, 2.153, 6.479], [7.66, 2.545, 2.478], [0.879, 5.174, 3.851], [3.759, 1.872, 9.216], [1.742, 5.356, 2.2], [0.571, 3.894, 9.407], [4.649, 9.405, 8.067], [0.096, 8.037, 9.066], [3.978, 3.077, 5.734], [8.885, 4.316, 5.698], [1.856, 9.465, 8.263], [0.588, 3.85, 2.65], [3.228, 0.788, 7.869], [3.889, 7.077, 2.326], [2.126, 3.273, 1.427], [0.945, 1.878, 8.182], [7.531, 6.396, 5.764], [1.822, 4.122, 6.155], [8.492, 8.085, 7.175], [9.256, 5.809, 7.548], [2.211, 6.603, 5.394], [4.787, 9.483, 1.212], [8.07, 2.744, 9.069], [4.33, 6.993, 7.203], [2.058, 0.184, 6.519], [6.14, 6.253, 1.506], [9.518, 9.28, 3.078], [5.994, 4.484, 5.076], [4.584, 4.75, 2.286], [1.91, 8.783, 4.606], [7.103, 8.821, 1.432], [6.368, 7.787, 9.0], [6.083, 3.005, 0.96], [9.007, 4.317, 4.015], [5.921, 6.917, 4.037], [2.582, 2.374, 7.73], [6.553, 4.97, 9.029], [5.65, 9.543, 3.636], [1.038, 1.39, 2.907], [0.427, 6.858, 3.637]], "C": [[3.254, 7.358, 6.186], [3.039, 8.777, 5.726], [8.042, 7.561, 1.938], [9.051, 7.817, 2.874], [8.487, 3.752, 2.707], [7.733, 6.249, 1.325], [0.376, 3.674, 6.679], [5.809, 4.463, 7.787], [5.055, 3.844, 3.479], [7.132, 2.013, 8.011], [5.2, 8.026, 8.002], [6.467, 1.796, 2.084], [8.698, 9.319, 9.215], [5.2, 1.346, 4.284], [4.883, 0.824, 9.417], [5.31, 6.576, 2.653], [6.072, 0.231, 2.172], [4.617, 3.611, 1.106], [7.206, 9.182, 9.499], [3.704, 8.411, 1.565], [0.964, 0.428, 4.17], [1.13, 4.602, 1.11], [0.046, 2.353, 9.388], [3.462, 2.971, 0.696], [3.203, 5.674, 2.739], [0.371, 4.491, 7.985], [7.285, 3.875, 0.334], [6.689, 6.401, 0.076], [1.547, 8.389, 9.274], [4.441, 1.622, 5.481], [4.383, 4.207, 4.72], [0.95, 0.994, 5.619]], "N": [[9.154, 7.158, 8.032], [5.996, 8.353, 4.402], [7.683, 7.801, 6.063], [7.125, 0.68, 5.804], [1.956, 5.11, 5.017], [6.685, 3.27, 5.741], [2.93, 3.369, 6.702], [1.559, 2.689, 2.588], [8.472, 5.525, 6.354], [8.696, 9.505, 7.634], [0.109, 0.709, 1.99], [1.394, 7.439, 4.54], [6.499, 5.862, 4.894]]}}, "run_times": ["melt and quenches on learned NEPs in LAMMPS, and an anneal on PET-MAD-S 1.6, 6 runs (98 to 102 atoms): 5,189 to 7,275 s each on 4 vCPUs (AMD EPYC).", "r²SCAN+rVV10 relaxation in VASP, 6 runs (98 to 102 atoms): 619 to 1,039 s each on 16 vCPUs (AMD EPYC, Intel Xeon).", "r²SCAN response to a field in VASP, 4 runs (98 to 102 atoms): 762 to 1,262 s each on 16 vCPUs (AMD EPYC).", "r²SCAN+rVV10 force constants in VASP, with no result: 357 s on 16 vCPUs (AMD EPYC).", "r²SCAN+rVV10 elastic constants in VASP, 6 runs (98 to 102 atoms): 621 to 1,279 s each on 16 vCPUs (AMD EPYC, Intel Xeon).", "HSE06 levels in VASP, 4 runs (98 to 102 atoms): 56 to 81 s each on 16 vCPUs (AMD EPYC, Intel Xeon).", "r²SCAN optical spectrum in VASP, 4 runs (98 to 102 atoms): 199 to 466 s each on 16 vCPUs (AMD EPYC, Intel Xeon).", "r²SCAN+rVV10 force constants in VASP, 3 runs (98 to 102 atoms): 396 to 712 s each on 16 vCPUs (AMD EPYC, Intel Xeon)."]}